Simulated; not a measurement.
{"formula": "Mg2VO2(BO3)", "space_group": "Pbam", "property": "dielectric response", "method": {"name": "r²SCAN+U (U = 1 eV on V) finite displacements for the vibrations and the Born charges, by forces and Berry phases, and HSE06 perturbation theory for the electronic permittivity, at 0 K, in its magnetic order", "program": "dft", "known_error": "In our tests of this method on magnetic insulators in which HSE06 gave a value, most of them with a U, the electronic permittivity was typically 5% from the measured one (12 crystals, whose mean errors reached 10%), and the static one typically 7% (15, many measured at room temperature, whose mean errors reached 21%)."}, "notes": ["Perturbation theory here doesn't take r²SCAN with spin, so the electronic permittivity is HSE06's, on the same structure.", "The indices and the reflectance, at normal incidence, hold well below the gap and above the vibrations, and the polarisability is by Clausius and Mossotti's relation. A single permittivity is a mean over directions, and the single index and the reflectance follow from the mean electronic permittivity. The principal indices are listed lowest first, and the birefringence is their spread.", "Tensors have x along a and y in the plane of a and b, and a Born tensor is that of the atom at its site's listed position, with a row for each direction of the field. An element's sites are numbered in the structure's order.", "The listed frequencies are harmonic, at Γ and transverse, with each degenerate set given once. Stability away from Γ wasn't calculated.", "The remaining notes are on the crystal's structure and ground state.", "In our tests on oxides, the gap in r²SCAN with a U missed measured ones by 0.5 eV on average, and was about as often too wide as too narrow.", "r²SCAN+U can choose the wrong magnetic order, or give one to a crystal that really has none."], "caution": "Some of these results are doubtful; see the notes after them.", "values": {"static_permittivity": 8.98, "electronic_permittivity": 3.35, "ionic_permittivity": 5.63, "refractive_index": 1.83, "principal_refractive_indices": [1.794, 1.795, 1.902], "birefringence": 0.108, "reflectance_below_the_gap": 0.086, "electronic_polarisability_Å3_per_formula_unit": 8.96, "static_permittivity_tensor": [[8.02, 0, 0], [0, 7.59, 0], [0, 0, 11.3]], "electronic_permittivity_tensor": [[3.22, 0, 0], [0, 3.22, 0], [0, 0, 3.62]], "born_charges_e": [{"site": "Mg1", "mean": 2.11, "tensor": [[2.5, 0.39, 0], [-0.04, 1.81, 0], [0, 0, 2.01]]}, {"site": "Mg2", "mean": 2.21, "tensor": [[2.42, 0.2, 0], [0.17, 2.18, 0], [0, 0, 2.04]]}, {"site": "Mg3", "mean": 2.14, "tensor": [[2.44, -0.25, 0], [-0.03, 1.98, 0], [0, 0, 2.0]]}, {"site": "V", "mean": 3.24, "tensor": [[2.45, -0.05, 0], [0.13, 2.72, 0], [0, 0, 4.55]]}, {"site": "B", "mean": 2.15, "tensor": [[2.47, 0.01, 0], [-0.12, 3.11, 0], [0, 0, 0.86]]}, {"site": "O1", "mean": -2.1, "tensor": [[-1.97, 0.27, 0], [0.23, -1.45, 0], [0, 0, -2.89]]}, {"site": "O2", "mean": -2.14, "tensor": [[-2.08, -0.34, 0], [-0.29, -1.48, 0], [0, 0, -2.86]]}, {"site": "O3", "mean": -1.8, "tensor": [[-2.47, 0.02, 0], [-0.05, -1.61, 0], [0, 0, -1.31]]}, {"site": "O4", "mean": -1.82, "tensor": [[-1.63, 0.17, 0], [0.41, -2.64, 0], [0, 0, -1.19]]}, {"site": "O5", "mean": -1.82, "tensor": [[-1.68, -0.22, 0], [-0.26, -2.61, 0], [0, 0, -1.18]]}], "infrared_active_frequencies_cm-1": [150, 161, 187, 188, 208, 219, 229, 234, 251, 274, 280, 311, 321, 345, 351, 351, 360, 368, 372, 382, 392, 402, 418, 419, 423, 452, 454, 460, 473, 496, 531, 543, 561, 575, 631, 639, 645, 677, 677, 705, 713, 951, 956, 1234, 1267, 1321, 1322], "permittivity_that_each_adds": [0.01, 0.07, 0.01, 0.0, 0.0, 0.06, 0.0, 0.0, 0.0, 0.0, 0.0, 0.03, 0.81, 0.01, 0.12, 0.12, 0.06, 0.0, 0.0, 0.46, 0.28, 0.7, 0.07, 0.0, 1.26, 0.01, 0.16, 0.13, 0.36, 0.12, 0.12, 0.14, 0.08, 0.0, 0.0, 0.01, 0.01, 0.0, 0.0, 0.09, 0.0, 0.0, 0.0, 0.19, 0.08, 0.0, 0.04], "other_optical_frequencies_cm-1": [85, 108, 142, 145, 163, 178, 183, 190, 211, 218, 230, 239, 256, 260, 266, 266, 269, 290, 295, 314, 326, 329, 330, 330, 353, 355, 362, 366, 389, 390, 391, 397, 406, 421, 423, 449, 451, 456, 468, 524, 563, 574, 614, 614, 639, 649, 657, 679, 680, 705, 705, 705, 950, 952, 1242, 1310, 1325, 1346], "highest_polar_longitudinal_frequency_cm-1": 1371}, "structure": {"cell": {"a": 9.271, "b": 12.313, "c": 2.992}, "sites": [["Mg", "2a", 0, 0, 0], ["Mg", "2d", 0, 0.5, 0.5], ["Mg", "4g", 0.0022, 0.2814, 0], ["V", "4h", 0.2397, 0.1154, 0.5], ["B", "4h", 0.2253, 0.8606, 0.5], ["O", "4g", 0.1081, 0.1424, 0], ["O", "4g", 0.117, 0.5772, 0], ["O", "4h", 0.1263, 0.3581, 0.5], ["O", "4h", 0.1487, 0.9573, 0.5], ["O", "4h", 0.1486, 0.7638, 0.5]], "relaxed_in": "r²SCAN+U (U = 1 eV on V)", "starting_structure": "a guess, made by putting other elements into another crystal's structure, and relaxing or resizing it with learned potentials"}, "ground_state": {"method": "r²SCAN+U", "program": "dft", "energy_above_hull_meV_per_atom": 0, "magnetic_order": "antiferromagnetic", "kind_of_order_is_decided_in_this_method": false}, "notes_on_the_results": {"notes": ["Of the 5.63 that the ions add to the mean permittivity, 1.26 comes from the vibration at 423 cm⁻¹ (kinetic energy 76% O and 14% Mg), 0.81 from that at 321 cm⁻¹ (49% Mg, 40% O and 10% B) and 0.70 from that at 402 cm⁻¹ (53% O, 28% V and 17% Mg). The polar vibrations' mean frequency, weighted by what each adds and taken over inverse squares, is 404 cm⁻¹. That leaves out those under 219 cm⁻¹, which together add only 0.10.", "The lowest optical vibration's kinetic energy is 40% O, 34% V and 25% Mg, and the highest one's 70% B and 29% O.", "Where the gap without exact exchange is narrow or closed, as it is here, HSE06's electronic permittivity can be far off.", "The structure's symmetry forbids piezoelectricity.", "For comparison, the crystal was relaxed again and calculated wholly in PBEsol, with a U of 2.4 eV on V. Its volume there is the same. Its gap on the k-mesh is then 1.20 eV. That gives a mean electronic permittivity of 3.91 and a static one of 9.57, with the lowest vibration at 80 cm⁻¹. That relaxation, and any run in PBEsol with phonons or Berry phases, count in this record's times, but not in its values.", "The remaining notes are on the crystal's structure and ground state.", "The magnetic order is undecided, since the lowest states are too close to rank with confidence.", "The gap depends on the order: in r²SCAN+U and on the same k-points, another state, with a net moment of 1.0 μB per formula unit, has a gap that is 0.10 eV narrower."]}, "run_times": {"this_property": ["r²SCAN+U finite-difference Γ-point phonons with their ground state (36 atoms, 72 k-points, spin-polarised): 56 min on 16 vCPUs (Intel Xeon).", "r²SCAN+U single point with Berry-phase polarisation, 37 runs (36 atoms, 156 k-points, spin-polarised): 34 s to 3.5 min each on 16 vCPUs, summing to 56 min.", "HSE06 single point (36 atoms, 24 k-points, spin-polarised): 10 min on 16 vCPUs (AMD EPYC).", "HSE06 DFPT permittivity and Born charges with their ground state (36 atoms, 24 k-points, further k-points of its own for the field's response, spin-polarised): 13 min on 32 vCPUs (Intel Xeon).", "PBEsol+U single point, 2 runs (36 atoms, 28 k-points, spin-polarised): 73 to 77 s each on 4 vCPUs (Intel Xeon).", "PBEsol+U single point (36 atoms, 108 k-points, spin-polarised): 18 s on 16 vCPUs (AMD EPYC).", "PBEsol+U search for the lowest filling of the orbitals (36 atoms, 10 k-points, spin-polarised, light settings): 9.1 min on 4 vCPUs (Intel Xeon).", "PBEsol+U relaxation (36 atoms, 28 k-points, spin-polarised, 5 steps): 44 s on 16 vCPUs (Intel Xeon).", "PBEsol+U single point with band energies, 2 runs (36 atoms, 108 k-points, spin-polarised): 70 s (bands at 30 k-points) and 82 s (bands at 65 k-points) on 16 vCPUs (Intel Xeon).", "PBEsol+U DFPT Γ-point phonons, permittivity and Born charges with their ground state (36 atoms, 72 k-points, 96-point k-mesh for the field's response in a reduced basis, spin-polarised): 1.8 h on 16 vCPUs (AMD EPYC).", "Together these used 71 vCPU-hours."]}}